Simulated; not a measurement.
{"formula": "SrGa2Si2O8", "space_group": "P2_1/c", "property": "point defect", "of": {"defect": "F on O's site", "site": ["O", "4e", 0.2747, 0.6441, 0.0067]}, "method": {"name": "HSE06 supercell at one k-point, with the atoms held where r²SCAN left them after a search in PBEsol, and corrected for its size", "program": "VASP 6.6.1, with our DFT code for the band gap and the permittivities, and pydefect 0.10.1 for the correction"}, "notes": ["Only the nearest neighbours are listed, so longer bonds may be left out.", "The remaining notes are on the crystal's structure and ground state.", "The gap in r²SCAN is typically 20 to 30% too narrow, by our tests."], "caution": "Some of these results are doubtful; see the notes after them.", "structure": {"cell": {"a": 8.406, "b": 9.512, "c": 9.01, "beta": 90.72}, "sites": [["Sr", "4e", 0.2484, 0.0865, 0.1113], ["Ga", "4e", 0.0731, 0.6902, 0.0534], ["Ga", "4e", 0.4305, 0.0747, 0.7282], ["Si", "4e", 0.0595, 0.0817, 0.7435], ["Si", "4e", 0.4463, 0.7008, 0.062], ["O", "4e", 0.0115, 0.0689, 0.3098], ["O", "4e", 0.0593, 0.6285, 0.6232], ["O", "4e", 0.0635, 0.1932, 0.6074], ["O", "4e", 0.2365, 0.0741, 0.8197], ["O", "4e", 0.2747, 0.6441, 0.0067], ["O", "4e", 0.4261, 0.1965, 0.5727], ["O", "4e", 0.4382, 0.6363, 0.6193], ["O", "4e", 0.4842, 0.0985, 0.3058]], "relaxed_in": "r²SCAN", "starting_structure": "a calculated one from the Materials Project"}, "values": {"host_band_gap_eV": 5.97, "stable_charges": [1, -1], "transition_levels": [{"charges": "+1/-1", "above_valence_band_eV": 4.58, "below_conduction_band_eV": 1.39}]}, "ground_state": {"method": "r²SCAN", "program": "our DFT code", "energy_above_hull_meV_per_atom": 0, "magnetic_order": "none"}, "notes_on_the_results": {"notes": ["Charges from +1 to −1 were calculated, in a supercell of 104 atoms whose images lie 12.2 Å apart. There, at one mean-value k-point, away from Γ, VASP relaxed 14 defect structures with PBEsol, and then, with r²SCAN, the best at each charge that the defect held. A relaxation stops, often at its first step in the second functional, once it is predicted to gain under 4 meV more in the first or 8 meV in the second, and that gain is counted. One that runs out of steps may have up to 50 meV left. The size correction (after Kumagai and Oba) uses a static permittivity of 6.5 to 7.1 by axis. Of three sites it is on the one that is lowest at a charge of +1, by 0.01 and 0.05 eV in PBEsol. Its other charges were started only there, and on another site its levels may differ. Of the eight sites that O has, only three were calculated.", "VASP then ran HSE06 on three of the defect's structures and on the perfect cell, with the atoms held. Those are the states that were stable in r²SCAN or might become so, and the hybrid hasn't tested any other charge. The valence-band top is the perfect cell's highest level, moved by r²SCAN's step from its k-point to the true top, and the gap of 6.0 eV is HSE06's by our DFT code.", "As the Fermi level rises through the gap, the defect's charge goes from +1 to −1. (+1/−1) lies 4.58 eV above the valence-band top and 1.39 eV below the conduction-band bottom. It takes more than one electron at once (negative U), and there the charge 0 lies 0.42 eV higher.", "Counting from the valence-band top, the study from r²SCAN's energies, in the same gap, has (+1/−1) at 4.42 eV.", "At a charge of +1, it has 1 Si at 1.70 Å and 1 Ga at 1.98 Å, where O had 1 Si at 1.61 Å and 1 Ga at 1.80 Å. At a charge of −1, it has 1 Ga at 2.02 Å and 1 Sr at 2.40 Å, where O had 1 Si at 1.61 Å and 1 Ga at 1.80 Å (of which 1 Ga is now 2.82 Å away and 1 Si is now 2.80 Å away), and lies 1.9 Å off the site.", "HSE06 often makes so wide a gap too narrow, by a few tenths of an eV or, in the widest, by over 2 eV, so levels may lie further from one edge or both than is given, and one just inside the true gap may be missed.", "The remaining notes are on the crystal's structure and ground state.", "Learned potentials relaxed some other structures of this formula and put them higher, and DFT didn't calculate them, so one may still be lower."], "on_the_method": {"known_error": "Twenty donors' levels were 0.13 eV from measured ones on average, but the eight deeper than 0.1 eV were 0.3 off and the worst 1.2."}}, "run_times": {"this_property": ["Our DFT code, r²SCAN single point (52 atoms, 16 k-points): 17 s on 16 vCPUs (Intel Xeon).", "Our DFT code, HSE06 single point (52 atoms, 8 k-points): 2.5 min on 32 vCPUs (Intel Xeon).", "Our DFT code, r²SCAN single point with band energies (52 atoms, 36 k-points, bands at 4 k-points): 33 s on 16 vCPUs (Intel Xeon).", "Our DFT code, r²SCAN DFPT Γ-point phonons, permittivity and Born charges with their ground state (52 atoms, 16 k-points, further k-points of its own for the field's response): 5.0 min on 16 vCPUs (Intel Xeon).", "pydefect, finite-size charge corrections, 15 runs: 2 to 3 s each on 4 vCPUs (AMD EPYC), summing to 40 s.", "Its runs, timed or not, include those on the perfect crystal, and the semilocal search for the defect's structures."]}}